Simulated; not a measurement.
{"formula": "Ni2TiGa", "space_group": "Fm-3m", "property": "relaxed structure and ground state", "method": {"name": "revPBE", "program": "dft", "in_general": "The crystal is relaxed with density functional theory in a plane-wave PAW code, using revPBE, a GGA functional, with spin. DFT starts from a learned potential's guess (PET-MAD or PET-OMat) where that lies near the starting structure, and from the starting structure too where the guess goes far. A few collinear magnetic orders are tried wherever a moment survives, and the relaxation keeps the starting symmetry unless such an order lowers it. All this is at 0 K, for perfectly ordered crystals, without zero-point energy, spin–orbit coupling, a Hubbard U or long-range dispersion forces."}, "values": {"volume_Å3_per_atom": 13.04, "density_g_per_cm3": 7.48, "formation_energy_eV_per_atom": -0.524, "band_gap_eV": 0.0, "magnetic_order": "none"}, "structure": {"cell": {"a": 5.932}, "sites": [["Ni", "8c", 0.25, 0.25, 0.25], ["Ti", "4a", 0, 0, 0], ["Ga", "4b", 0.5, 0.5, 0.5]], "relaxed_in": "revPBE", "starting_structure": "a measured one from the Crystallography Open Database", "before_relaxation": {"space_group": "Fm-3m", "cell": {"a": 5.88}, "sites": [["Ni", "8c", 0.25, 0.25, 0.25], ["Ti", "4a", 0, 0, 0], ["Ga", "4b", 0.5, 0.5, 0.5]]}}, "measured": ["Measured at an unlisted temperature: a = 5.880 Å (Dopovidi Akademii Nauk Ukrains'koi RSR, page 1329, 1962; COD 1522461). The relaxed volume is 2.7% larger."], "notes_on_the_results": {"notes": ["Relaxed Ni₂TiGa: space group Fm-3m, 4 atoms in the primitive cell, 13.04 Å³ per atom, 7.48 g/cm³", "Neighbours: Ni has 4 Ti at 2.57 Å, 4 Ga at 2.57 Å and 6 Ni at 2.97 Å. Ti has 8 Ni at 2.57 Å and 6 Ga at 2.97 Å. Ga has 8 Ni at 2.57 Å and 6 Ti at 2.97 Å.", "Formation energy: −0.524 eV per atom, from ferromagnetic fcc Ni (space group Fm-3m), hcp Ti (space group P6_3/mmc) and α-Ga (space group Cmce).", "Magnetism: no moments. No lower state came from starting with parallel or opposed spins.", "Band gap (revPBE): none, so it is a metal. The density of states at the Fermi level, averaged over about 0.1 eV, is 0.92 per eV per atom."]}, "run_times": {"this_calculation": ["revPBE single point, 16 runs: from 3 s (4 atoms, 6×6×6 k-mesh, spin-polarised) to 12 s (8 atoms, 432 k-points, spin-polarised, light settings) on 4 vCPUs, summing to 1.7 min.", "revPBE relaxation, 2 runs (4 atoms): 4 s (9×9×9 k-mesh, 5 steps) and 11 s (16×16×16 k-mesh, 4 steps) on 4 vCPUs.", "revPBE single point with band energies (4 atoms, 1,024 k-points, bands at 145 k-points): 5 s on 4 vCPUs (AMD EPYC).", "Together these used 8.1 vCPU-minutes."]}}